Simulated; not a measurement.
{"formula": "BiCrWO6", "space_group": "P4_2nm", "property": "altermagnetism and spin splitting", "method": {"name": "r²SCAN+U (U = 1 eV on Cr and 3 eV on W)", "program": "dft", "known_error": "Its classing of a given order agreed with a second analysis for all 137 antiferromagnets in our tests, so it is as sure as the calculated order and structure."}, "notes": ["The values leave out spin–orbit coupling.", "The remaining notes are on the crystal's structure and ground state.", "In our tests on oxides, the gap in r²SCAN with a U missed measured ones by 0.5 eV on average, and was about as often too wide as too narrow.", "With spin–orbit coupling a gap in r²SCAN+U is usually too narrow, so it needn't be nearer the real one than the gap without.", "r²SCAN+U can choose the wrong magnetic order, or give one to a crystal that really has none."], "caution": "The crystal's structure or ground state is in some doubt; see the notes after the results.", "structure": {"cell": {"a": 4.826, "c": 9.546}, "sites": [["Bi", "2a", 0, 0, 0], ["Cr", "2a", 0, 0, 0.3264], ["W", "2a", 0, 0, 0.6625], ["O", "4c", 0.1691, 0.1691, 0.4958], ["O", "4c", 0.2074, 0.2074, 0.7929], ["O", "4c", 0.2154, 0.2154, 0.1778]], "relaxed_in": "r²SCAN+U (U = 1 eV on Cr and 3 eV on W)", "starting_structure": "a calculated one from the Alexandria database"}, "values": {"is_altermagnet": false, "largest_spin_moment_within_a_sphere_μB": 2.43, "best_other_order_less_best_altermagnet_meV_per_magnetic_atom": -5.6}, "ground_state": {"method": "r²SCAN+U", "program": "dft", "energy_above_hull_meV_per_atom": 111, "magnetic_order": "antiferromagnetic"}, "notes_on_the_results": {"notes": ["In the calculated order, spins are opposed in all of the Cr–Cr pairs at 4.83 Å and in half at 5.87 Å. The real crystal's pattern can be another.", "It isn't an altermagnet, since a translation takes one spin's atoms to the other's, which makes the two spins' bands the same at every k-point. Of the orders that were searched, the best altermagnet lies 5.6 meV per Cr higher. That compares the best order of each sort on the structure and k-points of the search's rougher runs, and so leaves out what each gains by relaxing.", "The remaining notes are on the crystal's structure and ground state.", "The ground state's band edges weren't searched for again with spin–orbit coupling, so its gap with that may be too wide."]}}